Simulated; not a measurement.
{"formula": "Sr2MnRuO6", "space_group": "I4/m", "property": "magnetic moments under pressure", "method": {"name": "r²SCAN+U (U = 1.7 eV on Mn), from cells of slightly less and more volume with the shape and atoms relaxed, at 0 K", "program": "dft", "known_error": "In our tests of r²SCAN on three strongly magnetic metals, the net moment's fall with pressure was within 12% of the measured one in two of them, but three times too small in YFe₂, and in 29 crystals whose d ln m/d ln V was 1 or more, another meta-GGA found no magnetic order in half, and typically differed by a factor of two in the rest."}, "notes": ["The remaining notes are on the crystal's structure and ground state.", "r²SCAN+U can choose the wrong magnetic order, or give one to a crystal that really has none."], "caution": "The crystal's structure or ground state is in some doubt; see the notes after the results.", "values": {"log_moment_slope_with_log_volume": 0.4, "hydrostatic_bulk_modulus_GPa": 150}, "structure": {"cell": {"a": 5.384, "c": 8.285}, "sites": [["Sr", "4d", 0, 0.5, 0.25], ["Mn", "2a", 0, 0, 0], ["Ru", "2b", 0, 0, 0.5], ["O", "4e", 0, 0, 0.2638], ["O", "8h", 0.2041, 0.2909, 0]], "relaxed_in": "r²SCAN+U (U = 1.7 eV on Mn)", "starting_structure": "a calculated one from the Materials Project"}, "ground_state": {"method": "r²SCAN+U", "program": "dft", "energy_above_hull_meV_per_atom": 0, "magnetic_order": "antiferromagnetic"}, "notes_on_the_results": {"notes": ["With 2% less and more volume (steps of 0.02 in ln V), and the shape and atoms relaxed, in the same magnetic order, the pressure changes by +3.09 and −2.89 GPa, which is a bulk modulus of 150 GPa. Each 1% of volume changes a by 0.21% and c by 0.58%.", "The integral of the spin density's size, which is 0.67 μB per atom, changes by −0.91% when squeezed and by +0.69% when stretched, so d ln m/d ln V is 0.40.", "The remaining notes are on the crystal's structure and ground state.", "The Mn ions lie on a symmetry axis and, by a rough count from the net moment, may have their d level partly filled, and no run started from a Jahn–Teller distortion that alternates from ion to ion. So r²SCAN+U could have missed a gap that needs such a distortion, or an order of the orbitals or charges.", "The crystal comes out as a metal with its U, which suits insulators: a U favours moments, and an order of charges or orbitals that would open a gap can be missed.", "The ground state leaves out spin–orbit coupling, which is strong on Ru, and can change or remove the moments, and with them the order and any gap."]}, "run_times": {"this_property": ["r²SCAN+U relaxation in a fixed cell, 7 runs (20 atoms, 392 k-points, spin-polarised): from 27 s (2 steps) to 42 s (4 steps) on 16 vCPUs (AMD EPYC), summing to 3.9 min."]}}